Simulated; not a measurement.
{"formula": "ScCu3Al2", "space_group": "P6_3/mmc", "property": "electric field gradients and quadrupole couplings", "method": {"name": "r²SCAN", "program": "dft", "known_error": "In our tests on 74 crystals, 83 quadrupole couplings of various elements lay typically 10% from the measured ones, and within 25% four times in five, though small ones can be far off."}, "notes": ["The gradients are for atoms at rest. Vzz is the tensor's principal value of largest size. A coupling is the size of eQVzz/h, for the isotope's tabulated quadrupole moment Q (Stone, IAEA, INDC(NDS)-0833, 2021). A site's number counts its element's sites in the structure's order."], "caution": "Some of these results are doubtful; see the notes after them.", "values": {"sites": {"Sc": {"Vzz_1e21_V_per_m2": -1.09, "asymmetry": 0.0, "isotope": "45Sc", "quadrupole_coupling_size_MHz": 5.78, "highest_NQR_line_MHz": 1.24}, "Cu1": {"Vzz_1e21_V_per_m2": -1.86, "asymmetry": 0.0, "Vzz_axis": "along c", "isotope": "63Cu", "quadrupole_coupling_size_MHz": 9.91, "highest_NQR_line_MHz": 4.96}, "Cu2": {"Vzz_1e21_V_per_m2": -2.37, "asymmetry": 0.0, "Vzz_axis": "along c (along its bonds to Al and Cu)", "isotope": "63Cu", "quadrupole_coupling_size_MHz": 12.6, "highest_NQR_line_MHz": 6.31}, "Al": {"Vzz_1e21_V_per_m2": 1.03, "asymmetry": 0.0, "isotope": "27Al", "quadrupole_coupling_size_MHz": 3.64, "highest_NQR_line_MHz": 1.09}}}, "structure": {"cell": {"a": 4.14, "c": 11.716}, "sites": [["Sc", "2b", 0, 0, 0.25], ["Cu", "2a", 0, 0, 0], ["Cu", "4f", "1/3", "2/3", 0.1387], ["Al", "4f", "1/3", "2/3", 0.5776]], "relaxed_in": "r²SCAN", "starting_structure": "a calculated one from the Alexandria database"}, "ground_state": {"method": "r²SCAN", "program": "dft", "energy_above_hull_meV_per_atom": 36, "magnetic_order": "none"}, "notes_on_the_results": {"notes": ["At Cu1, a coarser mesh of k-points changes the gradient by 9%.", "By Löwdin's projections, Cu1's d orbitals hold 9.71 electrons, and dxy + dx²−y² − (dxz + dyz)/2 − dz² is −0.01, with z along the axis of Vzz; Cu2's d orbitals hold 9.70 electrons, and dxy + dx²−y² − (dxz + dyz)/2 − dz² is 0.00, with z along the axis of Vzz. These counts move charge from anions to cations, so they compare only between sites with like neighbours, and to about 0.03 electron. A positive imbalance makes Vzz more positive, but uneven p orbitals, which aren't counted, often outweigh it.", "At Sc and Al, a coarser mesh of k-points may change the gradient by up to a quarter, or by 0.04 × 10²¹ V/m² where it is small."]}, "run_times": {"this_property": ["r²SCAN single point with electric field gradients (12 atoms, 1,350 k-points): 9 s on 16 vCPUs (AMD EPYC).", "r²SCAN single point with electric field gradients (12 atoms, 720 k-points): 27 s on 4 vCPUs (AMD EPYC).", "r²SCAN single point (12 atoms, 720 k-points): 19 s on 4 vCPUs (AMD EPYC).", "Together these used 5.5 vCPU-minutes."]}}